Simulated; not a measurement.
{"formula": "Ba3Te2S", "space_group": "P-3m1", "property": "effective masses", "method": {"name": "r²SCAN+rVV10 without spin–orbit coupling or phonons, as the bare bands' conductivity masses, averaged over each edge's carriers at 300 K", "program": "The DFT code and BoltzTraP2 26.3.1", "known_error": "In our tests against HSE06 with spin–orbit coupling, r²SCAN's mean masses were 8% off for the electrons of 12 semiconductors and 13% off for the holes of nine, which were mostly too light."}, "notes": ["A carrier's mass is the harmonic mean over directions.", "The distance to the next band is the least at one k-point, among the states within 0.1 eV of the edge.", "Spin–orbit coupling on its heavy atoms can change the masses markedly.", "Spin–orbit coupling splits a degenerate valence top, and can make the holes' density-of-states mass lighter.", "The remaining notes are on the crystal's structure and ground state.", "The gap in r²SCAN+rVV10 is typically 20 to 30% too narrow, by our tests.", "With spin–orbit coupling a gap in r²SCAN+rVV10 is usually too narrow, so it needn't be nearer the real one than the gap without."], "structure": {"cell": {"a": 4.8, "c": 11.829}, "sites": [["Ba", "1a", 0, 0, 0], ["Ba", "2d", "1/3", "2/3", 0.3535], ["Te", "2d", "1/3", "2/3", 0.8234], ["S", "1b", 0, 0, 0.5]], "relaxed_in": "r²SCAN+rVV10", "starting_structure": "a calculated one from the Open Quantum Materials Database"}, "values": {"electron_mass_mₑ": 0.41, "electron_masses_by_direction_mₑ": {"in the ab plane": 0.4, "along c": 0.42}, "electron_density_of_states_mass_mₑ": 1.0, "effective_density_of_conduction_states_at_300_K_per_cm3": 2.6e+19, "conduction_bottom_at": "M", "distance_to_the_next_conduction_band_eV": 1.26, "hole_mass_mₑ": 0.78, "hole_masses_by_direction_mₑ": {"in the ab plane": 0.67, "along c": 1.2}, "hole_density_of_states_mass_mₑ": 1.3, "effective_density_of_valence_states_at_300_K_per_cm3": 3.8e+19, "valence_top_at": "Γ", "distance_to_the_next_valence_band_eV": 0.0}, "ground_state": {"method": "r²SCAN+rVV10", "program": "dft", "energy_above_hull_meV_per_atom": 28, "magnetic_order": "none"}, "notes_on_the_results": {"notes": ["Two bands meet at the valence top."]}, "run_times": {"this_property": ["r²SCAN+rVV10 single point with band energies (6 atoms, 50 k-points, bands at 31 k-points): 10 s on 4 vCPUs (AMD EPYC).", "r²SCAN+rVV10 single point with band energies, 5 runs (6 atoms, 50 k-points): from 5 s (bands at 181 k-points) to 10 s (bands at 320 k-points) on 16 vCPUs (AMD EPYC), summing to 39 s.", "BoltzTraP2, band interpolation and Boltzmann transport (6 atoms, 4 bands, 678 irreducible k-points): 16 s on 4 vCPUs (Intel Xeon).", "Together these used 12 vCPU-minutes."]}}